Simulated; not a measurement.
{"formula": "NdRuSi3", "space_group": "I4mm", "property": "Mössbauer parameters", "of": {"nucleus": "99Ru"}, "method": {"name": "r²SCAN", "program": "our DFT code", "known_error": "In our tests its isomer shifts missed 11 measured ones by 0.06 mm/s on average, of a range of 1.9."}, "notes": ["The parameters are for atoms at rest. Velocities are for the γ ray of 89.4 keV. The coupling is eQVzz, for the excited level's tabulated quadrupole moment Q of +231 mb (Stone, IAEA, INDC(NDS)-0833, 2021).", "The isomer shift is against Ru metal, from the density at the nucleus by a straight line that is fitted to the measured shifts of 11 sites. Four of those are complex ions, which we calculated in salts of our own choice. We haven't compared this nucleus's calculated couplings with measured ones. Any hyperfine field from the 4f moments of Nd is left out.", "The remaining notes are on the crystal's structure and ground state.", "Nd is calculated as trivalent, with its 4f electrons held in the core, so their moment and levels are left out. Its PAW file is pslibrary's, regenerated with an added f projector that was set by agreement with VASP."], "caution": "Some of these results are doubtful; see the notes after them.", "structure": {"cell": {"a": 4.214, "c": 9.935}, "sites": [["Nd", "2a", 0, 0, 0], ["Ru", "2a", 0, 0, 0.3427], ["Si", "2a", 0, 0, 0.5784], ["Si", "4b", 0, 0.5, 0.2376]], "relaxed_in": "r²SCAN", "starting_structure": "a calculated one from the Materials Project"}, "values": {"sites": {"Ru": {"isomer_shift_mm_per_s": -0.14, "quadrupole_coupling_mm_per_s": -0.18, "Vzz_1e21_V_per_m2": -2.36, "asymmetry": 0, "Vzz_axis": "along c (towards a neighbouring Si)"}}}, "ground_state": {"method": "r²SCAN", "program": "our DFT code", "energy_above_hull_meV_per_atom": 14, "magnetic_order_without_4f_moments": "none"}, "notes_on_the_results": {"notes": ["At Ru, a coarser mesh of k-points changes the quadrupole coupling by 0.01 mm/s.", "By Löwdin's projections, Ru's d orbitals hold 7.63 electrons, and dxy + dx²−y² − (dxz + dyz)/2 − dz² is −0.02, with z along the axis of Vzz. These counts move charge from anions to cations, so they compare only between sites with like neighbours, and to about 0.03 electron. A positive imbalance makes Vzz more positive, but uneven p orbitals, which aren't counted, often outweigh it."]}, "run_times": {"this_property": ["Our DFT code, r²SCAN single point with electric field gradients, 2 runs (5 atoms): 19 s (2,025 k-points) and 33 s (4,500 k-points) on 4 vCPUs (AMD EPYC).", "Our DFT code, r²SCAN single point (5 atoms, 972 k-points): 16 s on 4 vCPUs (AMD EPYC).", "Together these used 4.5 vCPU-minutes."]}}